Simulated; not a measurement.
{"formula": "Tl2PdBr3Cl", "space_group": "Amm2", "property": "effective masses", "method": {"name": "r²SCAN+rVV10 without spin–orbit coupling or phonons, as the bare bands' conductivity masses, averaged over each edge's carriers at 300 K", "program": "The DFT code and BoltzTraP2 26.3.1"}, "notes": ["A carrier's mass is the harmonic mean over directions.", "The distance to the next band is the least at one k-point, among the states within 0.1 eV of the edge.", "Spin–orbit coupling on its heavy atoms can change the masses markedly.", "Coordinates of k are in the reciprocal axes of the conventional cell."], "caution": "Some of these results are doubtful; see the notes after them.", "values": {"electron_mass_mₑ": 0.74, "electron_masses_by_direction_mₑ": {"along b": 0.5, "along c": 0.57, "along a": 3.2}, "electron_density_of_states_mass_mₑ": 0.91, "effective_density_of_conduction_states_at_300_K_per_cm3": 2.2e+19, "conduction_bottom_at": "zone-boundary point k = (0, 0, 1)", "distance_to_the_next_conduction_band_eV": 2.84, "hole_mass_mₑ": 0.54, "hole_masses_by_direction_mₑ": {"along a": 0.4, "along c": 0.57, "along b": 0.77}, "hole_density_of_states_mass_mₑ": 0.53, "effective_density_of_valence_states_at_300_K_per_cm3": 9.6e+18, "valence_top_at": "Γ", "distance_to_the_next_valence_band_eV": 0.55}, "structure": {"cell": {"a": 4.228, "b": 10.113, "c": 10.563}, "sites": [["Tl", "4d", 0, 0.2413, 0], ["Pd", "2b", 0.5, 0, 0.2501], ["Br", "2b", 0.5, 0, 0.4808], ["Br", "4e", 0.5, 0.2428, 0.2498], ["Cl", "2b", 0.5, 0, 0.0296]], "relaxed_in": "r²SCAN+rVV10", "starting_structure": "a calculated one from the Open Quantum Materials Database"}, "ground_state": {"method": "r²SCAN+rVV10", "program": "dft", "energy_above_hull_meV_per_atom": 11, "magnetic_order": "none"}, "notes_on_the_results": {"notes": ["The gap of these bands, 0.70 eV, is well under HSE06's with spin–orbit coupling, 1.48, so their edges may be other states than the real ones, or have other shapes.", "The remaining notes are on the crystal's structure and ground state.", "In our tests on compounds of Rh, Ir, Pd, Pt or Au with oxygen or a halogen, so narrow a gap in r²SCAN+rVV10 was typically 45 to 65% narrower than HSE06's, which may itself be too wide."], "on_the_method": {"known_error": "These bands' gap is far from HSE06's, which our tests don't cover, and a light band's mass can then be off by a factor of two or more."}}, "run_times": {"this_property": ["r²SCAN+rVV10 single point with band energies, 2 runs (7 atoms, 90 k-points): 18 s (bands at 35 k-points) and 19 s (bands at 52 k-points) on 4 vCPUs (Intel Xeon).", "r²SCAN+rVV10 single point with band energies, 4 runs (7 atoms, 90 k-points): from 6 s (bands at 249 k-points) to 13 s (bands at 320 k-points) on 16 vCPUs, summing to 40 s.", "BoltzTraP2, band interpolation and Boltzmann transport (7 atoms, 2 bands, 480 irreducible k-points): 13 s on 4 vCPUs (AMD EPYC).", "Together these used 14 vCPU-minutes."]}}